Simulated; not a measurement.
{"formula": "CsLuW2O8", "space_group": "P2/c", "property": "refractive index and optical absorption", "method": {"name": "r²SCAN by independent particles, moved to HSE06's gap, without excitons, local fields, phonons or spin–orbit coupling", "program": "dft", "known_error": "In our tests on 54 crystals with direct gaps over 1.2 eV, it missed the refractive index measured below the gap by 3% on average, while Abbe numbers were about a quarter too high, and absorption near the edge was often only half the measured."}, "notes": ["If p, d or f levels of W form a band edge, spin–orbit coupling mixes them, which can brighten a weak or forbidden transition, though not one that parity forbids, and can shrink the spread between polarisations.", "r²SCAN puts lutetium's filled 4f level too high, so it may form the valence top here or mix into it, where a real crystal's doesn't.", "The onsets share the error of HSE06's gap. In our tests on 35 oxides of early transition metals to which it gave over 4 eV, HSE06's gap was always wider than the measured one, mostly an edge of absorption, by 1.0 eV on average.", "The remaining notes are on the crystal's structure and ground state.", "In a wide-gap oxide of Ti, V, Nb, Ta, Mo or W, the gap in r²SCAN is typically 0 to 15% below the measured edge of absorption, by our tests."], "values": {"refractive_index_at_long_wavelengths": 1.99, "electronic_permittivity": 3.96, "refractive_index_at_589_nm": 2.03, "refractive_index_at_589_nm_by_polarisation": {"at 41° from a": 2.0, "along b": 2.04, "at 36° from c": 2.06}, "birefringence_at_long_wavelengths": 0.05, "birefringence_at_589_nm": 0.059, "abbe_number": 33, "onset_of_direct_absorption_at_1_per_μm_eV": 4.97, "onset_above_band_gap_eV": 0.02, "onset_of_direct_absorption_at_10_per_μm_eV": 5.19, "direct_absorption_at_589_nm_per_μm": 0, "efficiency_of_an_ideal_solar_cell_0.5_μm_thick_by_direct_absorption_percent": 0.0}, "structure": {"cell": {"a": 9.58, "b": 5.103, "c": 7.36, "beta": 95.17}, "sites": [["Cs", "2e", 0, 0.0868, 0.25], ["Lu", "2f", 0.5, 0.0211, 0.25], ["W", "4g", 0.3121, 0.482, 0.4987], ["O", "4g", 0.145, 0.3913, 0.9573], ["O", "4g", 0.2959, 0.183, 0.6224], ["O", "4g", 0.3346, 0.3442, 0.2662], ["O", "4g", 0.4496, 0.2535, 0.9754]], "relaxed_in": "r²SCAN", "starting_structure": "a measured one from the Crystallography Open Database"}, "ground_state": {"method": "r²SCAN", "program": "dft", "energy_above_hull_meV_per_atom": 0, "magnetic_order": "none"}, "notes_on_the_results": {"notes": ["Every transition is moved up by 1.10 eV, which makes the least direct gap 4.95 eV, as in HSE06. That is also its band gap.", "The transition across r²SCAN's least direct gap, at Γ, is weak: its Kane energy 2|p|²/m is 0.15 eV, as a mean over polarisations. The first transition at that point whose mean Kane energy is 1 eV or more lies 0.61 eV higher.", "Some polarisation reaches 1 per μm at 4.95 eV, and at 5.25 eV all of them do, a spread of 0.30 eV. The first polarisation lies along b and the last at 21° from a, 90° apart.", "Up to 12 eV, the mean ε₂, smoothed, has peaks of 3.7 at 6.1 eV, 4.7 at 7.8 eV and 5.5 at 10.2 eV."]}, "run_times": {"this_property": ["HSE06 single point with band energies (24 atoms, 18 k-points, bands at 6 k-points): 33 s on 16 vCPUs (AMD EPYC).", "r²SCAN single point with independent-particle optics, 2 runs (24 atoms, 48 k-points): 47 s (1 k-point for the optics, 73 empty bands) and 14 min (106 empty bands) on 4 vCPUs (AMD EPYC).", "Together these used 66 vCPU-minutes."]}}